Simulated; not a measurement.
{"formula": "Ca3Pt9GeB2", "space_group": "P-3m1", "property": "relaxed structure and formation energy", "method": {"name": "r²SCAN", "program": "our DFT code", "known_error": "On alloys and other crystals with few anions or none in our tests, it missed measured formation enthalpies by 0.05 eV per atom and volumes by 1.5% on average. Its competing phases and elements may have used any of our builds. Put on one zero, their energies agreed within 0.13 meV per atom in nine of ten, but about one magnetic run in fifty ended in another state."}, "notes": ["A learned potential took the relaxation's first steps, and DFT finished it. No distortion of lower symmetry was looked for, except any that an order of spins or orbitals brings, so the crystal may be unstable against one.", "The values with spin–orbit coupling rest on a further run, with no atom moved. All the others leave it out. In our tests on six compounds, our DFT code and VASP differed by 0.01 eV per atom on average in the coupling's effect on the formation energy.", "The hull is built from a list of measured and predicted phases of these elements, in the same method. Most of those were relaxed by a learned potential and then loosely by DFT, which in a few left the potential's cell as it was.", "In our tests the cohesive energies of 22 transition metals missed by 0.4 eV per atom on average, and a compound carries its elements' errors in proportion.", "The states at the Fermi level are averaged over about 0.1 eV.", "A label such as Ca1 counts that element's sites, in the structure's order.", "Our list of phases has no other structure of this formula, so none was compared."], "values": {"formation_energy_eV_per_atom": -0.748, "energy_above_hull_meV_per_atom": 78, "cohesive_energy_eV_per_atom": 5.66, "band_gap_eV": 0.0, "states_at_fermi_level_per_eV_per_atom": 0.26, "unenhanced_sommerfeld_coefficient_mJ_per_K2_per_mol_of_atoms": 0.62, "density_g_per_cm3": 12.78, "volume_Å3_per_atom": 17.07, "magnetic_order": "none", "formation_energy_with_spin_orbit_eV_per_atom": -0.703, "band_gap_with_spin_orbit_eV": 0.0, "states_at_fermi_level_with_spin_orbit_per_eV_per_atom": 0.28, "dimensions_of_bonding": 3, "is_polar": false, "nearest_neighbours_Å": {"Pt–B": 2.09, "Pt–Ge": 2.51, "Ca–Pt": 2.86}, "neighbours": {"Ca1": "12 Pt (6 at 2.86 and 6 at 3.05 Å) [cuboctahedron]", "Ca2": "9 Pt (6 at 3.03 and 3 at 3.33 Å) and 3 Ge at 3.44 Å", "Pt1": "2 B at 2.14 Å (180° apart), 4 Pt at 2.86 Å and 2 Ca at 2.86 Å", "Pt2": "1 B at 2.09 Å, 1 Ge at 2.51 Å, 6 Pt (2 at 2.79, 2 at 2.93 and 2 at 3.08 Å) and 4 Ca (2 at 3.03, 1 at 3.05 and 1 at 3.33 Å)", "Ge": "6 Pt at 2.51 Å and 6 Ca at 3.44 Å [distorted icosahedron]", "B": "6 Pt (3 at 2.09 and 3 at 2.14 Å) [BPt₆ octahedron, angles 84 to 93°]"}, "shortest_distances_of_other_pairs_Å": {"Ca–Ca": 3.8}, "lowest_mixture_of_other_formulas": [{"formula": "Ca3Pt7B2", "space_group": "R-3m", "share_of_atoms": 0.48, "formation_energy_eV_per_atom": -0.917, "structure_is_by_analogy": true}, {"formula": "CaPt6B2", "space_group": "P6/mmm", "share_of_atoms": 0.24, "formation_energy_eV_per_atom": -0.641, "structure_is_by_analogy": true}, {"formula": "CaPt3Ge", "space_group": "P4mm", "share_of_atoms": 0.2, "formation_energy_eV_per_atom": -0.838, "structure_is_from": "our own calculations"}, {"formula": "CaPt3Ge2", "space_group": "C2/m", "share_of_atoms": 0.08, "formation_energy_eV_per_atom": -0.8, "structure_is_from": "Alexandria"}], "energy_above_that_mixture_meV_per_atom": 78}, "structure": {"cell": {"a": 5.722, "c": 9.029}, "sites": [["Ca", "1a", 0, 0, 0], ["Ca", "2d", "1/3", "2/3", 0.3956], ["Pt", "3e", 0.5, 0, 0], ["Pt", "6i", 0.1626, 0.8374, 0.7137], ["Ge", "1b", 0, 0, 0.5], ["B", "2d", "1/3", "2/3", 0.8488]], "relaxed_in": "r²SCAN", "before_relaxation": {"source": "a calculated one from the Alexandria database", "space_group": "P-3m1", "cell": {"a": 5.788, "c": 9.063}, "sites": [["Ca", "1a", 0, 0, 0], ["Ca", "2d", "1/3", "2/3", 0.3929], ["Pt", "3e", 0.5, 0, 0], ["Pt", "6i", 0.1625, 0.8375, 0.7148], ["Ge", "1b", 0, 0, 0.5], ["B", "2d", "1/3", "2/3", 0.8491]]}}, "notes_on_the_results": {"notes": ["The formation energy is relative to fcc Ca, fcc Pt, diamond Ge and α-rhombohedral B.", "No lower state came from starting with parallel spins."]}, "run_times": {"relaxation_and_ground_state": ["The learned potential PET-MAD, first guess at the structure, which DFT may not use (15 atoms): 11 s on 4 vCPUs (AMD EPYC).", "Our DFT code, r²SCAN single point, 4 runs (15 atoms): from 21 s (48 k-points, spin-polarised) to 50 s (144 k-points, spin-polarised, light settings) on 4 vCPUs (Intel Xeon), summing to 2.5 min.", "Our DFT code, r²SCAN single point (15 atoms, 450 k-points): 14 s on 16 vCPUs (Intel Xeon).", "Our DFT code, r²SCAN relaxation (15 atoms, 196 k-points, 5 steps): 18 s on 16 vCPUs (Intel Xeon).", "Our DFT code, r²SCAN single point with band energies (15 atoms, 240 k-points, bands at 117 k-points): 32 s on 16 vCPUs (Intel Xeon).", "Our DFT code, r²SCAN single point with density of states (15 atoms, 100 k-points, 800-point k-mesh for the density of states): 13 s on 16 vCPUs (Intel Xeon).", "Our DFT code, r²SCAN+SOC single point with density of states (15 atoms, 100 k-points, 800-point k-mesh for the density of states): 59 s on 16 vCPUs (Intel Xeon).", "Together these used 47 vCPU-minutes."]}}